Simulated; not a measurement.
{"formula": "La6PtSn2", "space_group": "P-62m", "property": "Mössbauer parameters", "of": {"nucleus": "119Sn"}, "method": {"name": "r²SCAN", "program": "dft", "known_error": "In our tests its isomer shifts missed 27 measured ones by 0.12 mm/s on average, and its splittings were typically a quarter off, and too large for tin(II)."}, "notes": ["The parameters are for atoms at rest. Velocities are for the γ ray of 23.87 keV. The splitting has the sign of eQVzz, for the excited level's tabulated quadrupole moment Q of −132 mb (Stone, IAEA, INDC(NDS)-0833, 2021).", "The hyperfine field rests on the calculated magnetic order, leaves out its orbital and dipolar parts, and isn't given as a value. At Sb in Pd₂MnSb it was 15% too large (Phys. Rev. C 13, OSTI 7362589).", "The isomer shift is against CaSnO₃ or SnO₂, from the density at the nucleus by a straight line that is fitted to the measured shifts of 27 sites. How well it ranks similar crystals hasn't been tested.", "Spin–orbit coupling is left out, which can move the gradients at and beside Pt and Sn. In our tests it moved some heavy elements' by next to nothing, and Bi's in Bi₂Se₃ by over half.", "The gradients are those of the magnetic state, whose order, uneven filling of the orbitals or slight distortion can give a site a gradient or an asymmetry that the structure's symmetry forbids.", "A range runs over a site's atoms, which the magnetic state makes differ.", "The remaining notes are on the crystal's structure and ground state.", "r²SCAN can give a metal moments that are too large, or that the real one lacks, and can choose the wrong order."], "caution": "The crystal's structure or ground state is in some doubt; see the notes after the results.", "values": {"sites": {"Sn": {"isomer_shift_mm_per_s": 1.88, "quadrupole_splitting_mm_per_s": {"from": -0.26, "to": -0.24}, "Vzz_1e21_V_per_m2": {"from": 2.82, "to": 3.11}, "asymmetry": {"from": 0.27, "to": 0.34}, "Vzz_axis": "along c", "contact_hyperfine_field_T": null}}}, "structure": {"cell": {"a": 8.725, "c": 4.403}, "sites": [["La", "3f", 0.4105, 0, 0], ["La", "3g", 0.7588, 0, 0.5], ["Pt", "1a", 0, 0, 0], ["Sn", "2d", "1/3", "2/3", 0.5]], "relaxed_in": "r²SCAN", "starting_structure": "a calculated one from the Alexandria database"}, "ground_state": {"method": "r²SCAN", "program": "dft", "energy_above_hull_meV_per_atom": 32, "magnetic_order": "antiferromagnetic", "kind_of_order_is_decided_in_this_method": false}, "notes_on_the_results": {"notes": ["At Sn the calculation gives a contact hyperfine field of size 1.5 to 4.4 T.", "By Löwdin's projections, Sn's valence shell holds 1.38 s and 3.11 p electrons, of which the p orbital along the axis of Vzz holds 1.03 electrons, and the two across it 1.04 each on average. These counts move charge from anions to cations, so they compare only between sites with like neighbours, and to about 0.03 electron. In our tests an imbalance of under 0.2 electron followed the gradient poorly. In a few test crystals an s electron was worth about +3.6 mm/s of shift, and a p electron −0.4.", "The remaining notes are on the crystal's structure and ground state.", "The magnetic order is undecided, since the lowest states are too close to rank with confidence.", "In its magnetic order, a distortion shifts atoms by up to 0.02 Å, which is averaged out in the structure that is given."]}, "run_times": {"this_property": ["r²SCAN single point with electric field gradients, with its SCF unconverged, 2 runs (18 atoms, 330 k-points, spin-polarised): 12 to 28 min each on 16 vCPUs (AMD EPYC).", "r²SCAN single point with electric field gradients (18 atoms, 330 k-points, spin-polarised): 9.6 min on 32 vCPUs (AMD EPYC).", "r²SCAN single point with electric field gradients (18 atoms, 180 k-points, spin-polarised): 12 min on 16 vCPUs (AMD EPYC).", "r²SCAN single point (18 atoms, 198 k-points, spin-polarised): 17 min on 16 vCPUs (AMD EPYC).", "Together these used 24 vCPU-hours."]}}